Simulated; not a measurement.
{"formula": "NiAl5", "space_group": "I4/mcm", "property": "Bader charges", "method": {"name": "r²SCAN, with Bader's analysis of the density", "program": "our DFT code", "known_error": "In our tests on over 100 crystals, our DFT code's and VASP's mean charges of an element differed by 0.01 e in the median, and by about 0.3 e at most, in perchlorates, where our DFT code's match a calculation with all the electrons."}, "notes": ["Sites are numbered by element in the order of the structure's list, and are given only where an element's atoms differ by 0.05 e or more.", "A Bader charge is not an oxidation state: in a salt it's usually smaller, and in an alloy it also counts how the atoms share the space.", "Our own script averages the atoms' charges, and gives any maximum of the density on a bond between two like atoms of a non-metal or metalloid to those atoms.", "Electrons between the atoms, as in an electride, count as an atom's unless the density has a maximum there."], "structure": {"cell": {"a": 6.165, "c": 9.772}, "sites": [["Ni", "4a", 0, 0, 0.25], ["Al", "4c", 0, 0, 0], ["Al", "16l", 0.1544, 0.6544, 0.144]], "relaxed_in": "r²SCAN", "starting_structure": "a calculated one from the Alexandria database"}, "values": {"mean_charges_e": {"Ni": -3.79, "Al": 0.76}, "charges_of_unlike_sites_e": {"Al1": 0.98, "Al2": 0.7}, "mean_basin_volumes_Å3": {"Ni": 27.6, "Al": 13.1}}, "ground_state": {"method": "r²SCAN", "program": "our DFT code", "energy_above_hull_meV_per_atom": 26, "magnetic_order": "none"}, "run_times": {"this_property": ["Our DFT code, r²SCAN single point with Bader charges (12 atoms, 8×8×8 k-mesh): 87 s on 4 vCPUs (AMD EPYC)."]}}